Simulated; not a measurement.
{"subject": "InSb with Sn on 6.25% of the In sites (9.0×10²⁰ cm⁻³)", "series": ["Dopants on 6.25% of the In sites of InSb (9.0×10²⁰ cm⁻³)", "Sn on In in InSb"], "host": {"name": "InSb", "space_group": "F-43m", "conventional_vectors_ang": {"a": [6.521, 0.0, 0.0], "b": [0.0, 6.521, 0.0], "c": [0.0, 0.0, 6.521]}, "about": "Its lattice was relaxed beforehand in our DFT code, with r²SCAN+rVV10.", "conduction_edge_at": "Γ", "valence_edge_at": "Γ"}, "cell": {"about": "One neutral dopant in a periodic cell with the undoped lattice, so the dopants form an ordered array, all of them substitutional, with no pairs, clusters or compensating defects. It doesn't show whether so much can be dissolved, or how much of it would be active in a real sample. In particular, one neutral dopant can't form a negative DX centre by taking another's electron.", "formula": "In15Sb16Sn", "nearest_dopants_apart_ang": 11.3, "vectors_ang": [[-6.521, 6.521, 6.521], [6.521, -6.521, 6.521], [6.521, 6.521, -6.521]]}, "structure": {"method": "r²SCAN in VASP 6.6.1 (our patched build), on a k-mesh of 3×3×3, through Γ, with our own optimiser. PBEsol first relaxed 6 starts with no symmetry in a cell of 64 atoms: the dopant on its site, with its neighbours moved out or in, with a bond broken in either of two ways, and shaken. r²SCAN then relaxed the lowest few there, each with the symmetry that it nearly had, and the best once more with no symmetry and a bond stretched. The lowest, and up to three others that might be lower at this concentration, were then relaxed in this cell. A form with less symmetry is taken only if it's lower by about 0.03 eV. In r²SCAN, a dopant whose valence differs from the replaced atom's began with a moment, and unless one is given lost it, or was lower without it. A hybrid's own relaxation, which wasn't run, might trap a carrier that this leaves free.", "site": "In site, beside 4 Sb", "point_group": "-43m", "keeps_the_site's_symmetry": true, "dopant's_move_ang": 0.0, "bonds_ang": ["Sb 2.867", "Sb 2.867", "Sb 2.867", "Sb 2.867"], "the_replaced_atom's_bonds_ang": ["Sb 2.824", "Sb 2.824", "Sb 2.824", "Sb 2.824"], "atoms_near_the_dopant_ang": ["Sn 0.000 0.000 0.000", "Sb 1.655 -1.655 -1.655", "Sb -1.655 1.655 -1.655", "Sb -1.655 -1.655 1.655", "Sb 1.655 1.655 1.655"]}, "lattice_strain": {"method": "r²SCAN in VASP 6.6.1 (our patched build): the doped cell's stress, less the undoped cell's and corrected for the plane waves' cutoff and the forces left on its atoms, over the host's stiffness. This is the strain that would free the cell, to first order, averaged over the dopant's orientations. It includes the free carriers' own effect. The bands below are at the undoped lattice, and the gap's further change is the undoped host's under this strain, in r²SCAN.", "known_error": "Against measured lattices, for 17 dopants in Si, Ge, diamond, GaAs, GaSb and two oxides, the median error in the strain over the dopants' density was 0.25 Å³, or 9%, with every sign right, which passed our check. In those oxides, Nb's in SrTiO₃ was 1% too large, and Sn's in In₂O₃ 37% too small. It has no layered host. ", "mean_linear_strain_percent": 0.317, "linear_strain_over_the_dopants'_density_ang3": 3.51, "gap's_further_change_eV": -0.058}, "bands": {"method": "Each method is a self-consistent run in VASP 6.6.1 (our patched build) on the structure above, with a Gaussian smearing of 0.08 eV and no spin–orbit coupling. Our own script unfolds its orbitals by projecting them on the host's Bloch states. A doped cell's band edge is where most of the weight of the host's edge state has gone, so the dopant's own states may lie in the gap beyond it. Where the dopant splits degenerate states, an edge or valley is the mean of those that fold onto one k-point of the cell. Changes are from the same cell with no dopant, and an edge's own shift is against the mean potential at the cores of the host's atoms beyond the dopant's neighbours. A share on an atom is that of the weight within all the atoms' spheres. Carriers count as free where over half of their orbital (or 35%, if that gives a whole number of them) lies on the host's few states nearest the edge, or nearly all on its nearest dozen, and the edge itself holds some. Two filled orbitals that share one such state evenly count as one. The plane waves reach 330 eV, with the PAW files In_d_GW, Sb_GW and Sn_d. The undoped host's Fermi surface for that many carriers comes from fine k-meshes of its primitive cell, in the same method, at 0 K, and gives the rigid bands' values. The unfolded band's shift and slope at 2 pairs of k-points then give the values with the dopant, and those with the same carriers in a uniform background in its place. Those points lie away from the array's Bragg planes, on HSE06's surface for the nearest of 0.5, 1, 2 or 3 carriers in the cell. An ordered array also slows an orbital just by mixing in the host's states that it folds nearby, as a random alloy wouldn't. So the slope is divided by that which the same mixture of up to 14 of the nearest would have in the rigid bands. The Fermi level and the edges keep the array's repulsion between those states, except among nearly level ones, whose mean is taken. The optical mass is ne²/ε₀ωp², with ωp unscreened, so a measured plasma edge lies lower by about √ε∞. It has no enhancement by phonons. None of these functionals has the carriers' dynamical screening, which narrows a real doped crystal's gap, and only the hybrid has part of their exchange. The absorption edge is the lowest vertical transition that the carriers don't block, whether or not it's allowed, with no excitons or band tails. The band that holds no carriers is taken to shift as its edge does. The array folds host states near the conduction edge onto each other, and the dopant's self-consistent potential mixes them. The scattering potential is the root-mean-square matrix element between those that first become nearly level, about 0.72 eV from the edge and 0.96 Å⁻¹ apart, times the cell's volume. Where a second band is nearly level at the same wavevector, the mean includes the element with it too, which may be zero by symmetry. In the Born approximation the rate of scattering between them goes as its square. It isn't a mobility, and says nothing of scattering between other states. It's left out where the dopant mixes them strongly with further levels.", "known_error": "The masses missed our check against measured plasma energies: for 10 pairs of host and dopant, HSE06's median error was 32%, and the meta-GGAs' 19 to 34%. In HSE06, Mo in In₂O₃ got no mass, and counts as a miss. P in Ge was within 1%, Sn in In₂O₃ about 10% too light, C in GaAs 45% too heavy, and Nb in SrTiO₃ 65% too light. Two labs' masses for Al in ZnO themselves differ by a factor of 1.8. The rise of the absorption edge, or of the Fermi level over the valence edge, missed our check: for 10 donors in oxides and GaN, HSE06's was always above the measured one, by a median of 0.24 eV, or 82%, and the meta-GGAs' by 0.23 to 0.29 eV. It had the right order in 39 of the 41 pairs of one lab's samples that differ by over 0.05 eV. The gap's narrowing by carriers missed our check: for Si in β-Ga₂O₃ and Zn in GaAs, HSE06 gave only about 12% of that inferred from measurements, and the meta-GGAs about 5%. In our tests on F in ZnO and Al in Si, a cutoff of 620 eV with finer grids moved the meta-GGAs' change of gap, Fermi level and mass by at most 1%. For Al in 54 atoms of Si, a finer k-mesh moved HSE06's by 3%, 1% and under 1%. The array's shape matters. For 147 dopants in two shapes of cell, scaled to one concentration, r²SCAN's change of gap differed by a median of 0.012 eV (28% of it), and for one in ten by over 0.04 eV, or more than its own size. Between two shapes of cell, for 120 donors and acceptors in r²SCAN, the dopant's effect on the Fermi level differed by a median of 0.006 eV (2% of its depth), and for one in ten by over 0.04 eV (9%). Its effect on the mass differed by under 4% of the mass for nine in ten. ", "HSE06, a screened hybrid": {"k_mesh": "2×2×2, shifted off Γ", "spin": "It was run without spin.", "outcome": "Each dopant gives 1 free electron to the host's conduction band, or 9.0×10²⁰ cm⁻³.", "undoped_gap_eV": 0.315, "gap_change_eV": -0.14, "conduction_edge": {"shift_eV": -0.207, "weight_kept_percent": 95, "on_the_dopant_percent": 4.7}, "valence_edge": {"shift_eV": -0.067, "weight_kept_percent": 99, "on_the_dopant_percent": 1.0}, "free_electrons": {"with_the_dopant": {"fermi_level_above_the_conduction_edge_eV": 1.071, "fermi_level_above_the_valence_edge_eV": 1.246, "absorption_edge's_rise_eV": 1.004, "optical_mass_in_electron_masses": 0.199, "unscreened_plasma_energy_eV": 2.5}, "undoped_in_a_uniform_background": {"gap_change_eV": -0.036, "fermi_level_above_the_conduction_edge_eV": 1.131, "absorption_edge's_rise_eV": 1.167, "optical_mass_in_electron_masses": 0.197, "unscreened_plasma_energy_eV": 2.51}, "undoped_with_rigid_bands": {"fermi_level_above_the_conduction_edge_eV": 1.124, "absorption_edge's_rise_eV": 1.197, "optical_mass_in_electron_masses": 0.2, "unscreened_plasma_energy_eV": 2.49, "states_at_the_fermi_level_per_eV_cm3": 3.9e+21}}, "band_at_the_fermi_surface": {"slope_over_the_undoped_band's": 1.01, "at_each_pair_of_k_points": [1.01, 1.01], "with_only_the_seven_nearest_put_down_to_the_array": 0.93, "with_the_array's_own_slowing": 0.77, "weight_kept_percent": 67, "on_the_dopant_percent": 12.0, "mostly_in_its_shell": "s", "on_the_replaced_atom_when_undoped_percent": 3.2}, "scattering_potential_for_electrons_eV_ang3": 100.0, "notes": ["The mass with the dopant is rough, and may change much with the cell, since the band keeps only 67% of its weight at the sampled k-points."]}, "r²SCAN, a meta-GGA": {"k_mesh": "6×6×6, shifted off Γ", "spin": "It was run without spin.", "outcome": "Each dopant gives 1 free electron to the host's conduction band, or 9.0×10²⁰ cm⁻³.", "gap_change_eV": -0.105, "conduction_edge": {"shift_eV": -0.17, "weight_kept_percent": 95, "on_the_dopant_percent": 4.2}, "valence_edge": {"shift_eV": -0.066, "weight_kept_percent": 99, "on_the_dopant_percent": 1.0}, "free_electrons": {"with_the_dopant": {"fermi_level_above_the_conduction_edge_eV": 1.026, "fermi_level_above_the_valence_edge_eV": 1.027, "absorption_edge's_rise_eV": 0.986, "optical_mass_in_electron_masses": 0.204, "unscreened_plasma_energy_eV": 2.47}, "undoped_in_a_uniform_background": {"gap_change_eV": -0.004, "fermi_level_above_the_conduction_edge_eV": 1.076, "absorption_edge's_rise_eV": 1.136, "optical_mass_in_electron_masses": 0.203, "unscreened_plasma_energy_eV": 2.48}, "undoped_with_rigid_bands": {"fermi_level_above_the_conduction_edge_eV": 1.082, "absorption_edge's_rise_eV": 1.148, "optical_mass_in_electron_masses": 0.204, "unscreened_plasma_energy_eV": 2.47, "states_at_the_fermi_level_per_eV_cm3": 4.1e+21}, "rigid_bands'_change_with_spin_orbit_coupling": {"fermi_level's_depth_eV": -0.127, "optical_mass_percent": 1}}, "band_at_the_fermi_surface": {"slope_over_the_undoped_band's": 1.0, "at_each_pair_of_k_points": [1.0, 1.0], "with_only_the_seven_nearest_put_down_to_the_array": 0.92, "with_the_array's_own_slowing": 0.78, "weight_kept_percent": 68, "on_the_dopant_percent": 11.0, "mostly_in_its_shell": "s", "on_the_replaced_atom_when_undoped_percent": 3.4}, "scattering_potential_for_electrons_eV_ang3": 94.0, "notes": ["The mass with the dopant is rough, and may change much with the cell, since the band keeps only 68% of its weight at the sampled k-points."]}, "TASK, a meta-GGA made for band gaps": {"k_mesh": "6×6×6, shifted off Γ", "spin": "It was run without spin.", "outcome": "Each dopant gives 1 free electron to the host's conduction band, or 9.0×10²⁰ cm⁻³.", "gap_change_eV": -0.142, "conduction_edge": {"shift_eV": -0.203, "weight_kept_percent": 94, "on_the_dopant_percent": 5.2}, "valence_edge": {"shift_eV": -0.062, "weight_kept_percent": 99, "on_the_dopant_percent": 1.0}, "free_electrons": {"with_the_dopant": {"fermi_level_above_the_conduction_edge_eV": 1.033, "fermi_level_above_the_valence_edge_eV": 1.294, "absorption_edge's_rise_eV": 0.981, "optical_mass_in_electron_masses": 0.218, "unscreened_plasma_energy_eV": 2.39}, "undoped_in_a_uniform_background": {"gap_change_eV": -0.018, "fermi_level_above_the_conduction_edge_eV": 1.116, "absorption_edge's_rise_eV": 1.187, "optical_mass_in_electron_masses": 0.212, "unscreened_plasma_energy_eV": 2.42}, "undoped_with_rigid_bands": {"fermi_level_above_the_conduction_edge_eV": 1.122, "absorption_edge's_rise_eV": 1.212, "optical_mass_in_electron_masses": 0.214, "unscreened_plasma_energy_eV": 2.41, "states_at_the_fermi_level_per_eV_cm3": 4.5e+21}}, "band_at_the_fermi_surface": {"slope_over_the_undoped_band's": 0.98, "at_each_pair_of_k_points": [0.98, 0.98], "with_only_the_seven_nearest_put_down_to_the_array": 0.89, "with_the_array's_own_slowing": 0.67, "weight_kept_percent": 57, "on_the_dopant_percent": 13.0, "mostly_in_its_shell": "s", "on_the_replaced_atom_when_undoped_percent": 3.0}, "scattering_potential_for_electrons_eV_ang3": 110.0, "notes": ["The mass with the dopant is rough, and may change much with the cell, since the band keeps only 57% of its weight at the sampled k-points."]}, "LAK, a meta-GGA made for gaps and bonding": {"k_mesh": "6×6×6, shifted off Γ", "spin": "It was run without spin.", "outcome": "Each dopant gives 1 free electron to the host's conduction band, or 9.0×10²⁰ cm⁻³.", "gap_change_eV": -0.119, "conduction_edge": {"shift_eV": -0.182, "weight_kept_percent": 94, "on_the_dopant_percent": 4.8}, "valence_edge": {"shift_eV": -0.063, "weight_kept_percent": 99, "on_the_dopant_percent": 1.0}, "free_electrons": {"with_the_dopant": {"fermi_level_above_the_conduction_edge_eV": 0.941, "fermi_level_above_the_valence_edge_eV": 1.17, "absorption_edge's_rise_eV": 0.888, "optical_mass_in_electron_masses": 0.209, "unscreened_plasma_energy_eV": 2.44}, "undoped_in_a_uniform_background": {"gap_change_eV": -0.01, "fermi_level_above_the_conduction_edge_eV": 0.996, "absorption_edge's_rise_eV": 1.053, "optical_mass_in_electron_masses": 0.208, "unscreened_plasma_energy_eV": 2.45}, "undoped_with_rigid_bands": {"fermi_level_above_the_conduction_edge_eV": 0.999, "absorption_edge's_rise_eV": 1.065, "optical_mass_in_electron_masses": 0.208, "unscreened_plasma_energy_eV": 2.44, "states_at_the_fermi_level_per_eV_cm3": 4.1e+21}}, "band_at_the_fermi_surface": {"slope_over_the_undoped_band's": 1.0, "at_each_pair_of_k_points": [1.0, 1.0], "with_only_the_seven_nearest_put_down_to_the_array": 0.91, "with_the_array's_own_slowing": 0.76, "weight_kept_percent": 66, "on_the_dopant_percent": 12.0, "mostly_in_its_shell": "s", "on_the_replaced_atom_when_undoped_percent": 3.2}, "scattering_potential_for_electrons_eV_ang3": 95.0, "notes": ["The mass with the dopant is rough, and may change much with the cell, since the band keeps only 66% of its weight at the sampled k-points."]}}, "run_times": ["PBEsol relaxation of a doped cell in VASP, 6 runs (64 atoms): 310 to 1,178 s each on 8 vCPUs (Intel Xeon).", "r²SCAN relaxation of a doped cell in VASP, 2 runs (64 atoms): 446 to 3,693 s each on 32 vCPUs (AMD EPYC, Intel Xeon).", "r²SCAN relaxation of a doped cell in VASP (32 atoms): 452 s on 8 vCPUs (AMD EPYC).", "r²SCAN bands of the doped cell in VASP (32 atoms): 611 s on 16 vCPUs (AMD EPYC).", "r²SCAN stress of the doped cell in VASP (32 atoms): 1,302 s on 16 vCPUs (AMD EPYC).", "r²SCAN stress of the undoped cell in VASP (32 atoms): 1,117 s on 16 vCPUs (AMD EPYC).", "r²SCAN bands of the undoped cell in VASP (32 atoms): 851 s on 16 vCPUs (AMD EPYC).", "r²SCAN bands of the undoped cell with carriers in a uniform background in VASP (32 atoms): 669 s on 16 vCPUs (AMD EPYC).", "TASK bands of the doped cell in VASP (32 atoms): 700 s on 16 vCPUs (Intel Xeon).", "TASK bands of the undoped cell in VASP (32 atoms): 897 s on 16 vCPUs (AMD EPYC).", "TASK bands of the undoped cell with carriers in a uniform background in VASP (32 atoms): 763 s on 16 vCPUs (Intel Xeon).", "LAK bands of the doped cell in VASP (32 atoms): 1,018 s on 16 vCPUs (AMD EPYC).", "LAK bands of the undoped cell in VASP (32 atoms): 1,055 s on 16 vCPUs (AMD EPYC).", "LAK bands of the undoped cell with carriers in a uniform background in VASP (32 atoms): 634 s on 16 vCPUs (AMD EPYC).", "HSE06 bands of the doped cell in VASP (32 atoms): 1,561 s on 32 vCPUs (AMD EPYC).", "HSE06 bands of the undoped cell in VASP (32 atoms): 1,441 s on 32 vCPUs (Intel Xeon).", "HSE06 bands of the undoped cell with carriers in a uniform background in VASP (32 atoms): 1,662 s on 32 vCPUs (AMD EPYC)."]}